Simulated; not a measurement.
{"formula": "TlSbP2S6", "space_group": "P2_1", "property": "second-order optical susceptibility", "method": {"name": "r²SCAN perturbation theory to third order, for the electrons at low frequency with the ions held, on the structure from r²SCAN+rVV10", "program": "The DFT code, with our own scripts for the figures over directions", "known_error": "In our tests on 17 crystals with gaps over 1.5 eV in r²SCAN, a main entry was typically 15% from the one measured with infrared light and at worst 3 times it, in NaNO₂, and small entries were far rougher."}, "notes": ["The response has local fields but no excitons, and keeps r²SCAN's own gap, which is about 2.2 eV on its k-mesh, though a mesh can miss the band edges.", "d is half of χ⁽²⁾, in Voigt's notation with x along a, y along b and z normal to both. Symmetry, and Kleinman's at low frequency, gives the entries that aren't listed, and all change sign in the inverted crystal.", "A powder's d is Kurtz and Perry's root mean square over orientations, which ignores phase matching. The largest d is a size, without its sign.", "The tests that give the known error had no compound of Tl.", "The values leave out spin–orbit coupling.", "The remaining notes are on the crystal's structure and ground state.", "The gap in r²SCAN+rVV10 is typically 20 to 30% too narrow, by our tests."], "structure": {"cell": {"a": 6.592, "b": 7.667, "c": 9.597, "beta": 91.13}, "sites": [["Tl", "2a", 0.1898, 0, 0.006], ["Sb", "2a", 0.3159, 0.7119, 0.4834], ["P", "2a", 0.1939, 0.2917, 0.3259], ["P", "2a", 0.3002, 0.5106, 0.1916], ["S", "2a", 0.0707, 0.7062, 0.7529], ["S", "2a", 0.0897, 0.6964, 0.2291], ["S", "2a", 0.1683, 0.4069, 0.5206], ["S", "2a", 0.3309, 0.4247, 0.0003], ["S", "2a", 0.4123, 0.1014, 0.3245], ["S", "2a", 0.441, 0.0863, 0.6991]], "relaxed_in": "r²SCAN+rVV10", "starting_structure": "a calculated one from the Materials Project"}, "values": {"powder_d_pm_per_V": 21.1, "largest_d_with_pump_and_harmonic_polarised_alike_pm_per_V": 44.9, "light_polarised_for_that_d": "along b", "d_pm_per_V": {"d22": 44.9, "d14": -7.16, "d16": 6.72, "d23": -2.26}, "refractive_indices_for_light_polarised": {"along b": 2.497, "at θ = 61° from z and φ = 180° from x": 2.533, "at θ = 29° from z and φ = 0° from x": 2.687}, "miller_ratio_pm_per_V": 0.119}, "ground_state": {"method": "r²SCAN+rVV10", "program": "dft", "energy_above_hull_meV_per_atom": 0, "magnetic_order": "none"}, "notes_on_the_results": {"notes": ["Miller's ratio is the powder's d over the cube of the mean linear susceptibility. The run bounds its own numerical error at 0.02 pm/V in an entry of d."]}, "run_times": {"this_property": ["r²SCAN DFPT Raman tensors and χ⁽²⁾ with their ground state (20 atoms, 36 k-points, 120-point k-mesh for the density and further k-points of its own for the field's response): 3.6 min on 16 vCPUs (AMD EPYC)."]}}